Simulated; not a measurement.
{"formula": "CeMg2Si2", "space_group": "P4/mmm", "property": "Bader charges", "method": {"name": "r²SCAN, with Bader's analysis of the density", "program": "our DFT code", "known_error": "In our tests on over 100 crystals, our DFT code's and VASP's mean charges of an element differed by 0.01 e in the median, and by about 0.3 e at most, in perchlorates, where our DFT code's match a calculation with all the electrons."}, "notes": ["A Bader charge is not an oxidation state: in a salt it's usually smaller, and in an alloy it also counts how the atoms share the space.", "Our own script averages the atoms' charges, and gives any maximum of the density on a bond between two like atoms of a non-metal or metalloid to those atoms.", "Electrons between the atoms, as in an electride, count as an atom's unless the density has a maximum there.", "The remaining notes are on the crystal's structure and ground state.", "r²SCAN leaves the 4f electron of trivalent Ce at the Fermi level, which can make an insulator a metal. A partly filled 4f shell has several states in r²SCAN, and a calculation can end in one that is up to 0.1 eV per atom above the lowest.", "r²SCAN can give a metal moments that are too large, or that the real one lacks, and can choose the wrong order."], "structure": {"cell": {"a": 4.237, "c": 5.83}, "sites": [["Ce", "1a", 0, 0, 0], ["Mg", "2e", 0, 0.5, 0.5], ["Si", "2h", 0.5, 0.5, 0.197]], "relaxed_in": "r²SCAN", "starting_structure": "a calculated one from the Materials Project"}, "values": {"mean_charges_e": {"Ce": 1.39, "Mg": 1.39, "Si": -2.08}, "mean_basin_volumes_Å3": {"Ce": 22.7, "Mg": 8.0, "Si": 32.9}}, "ground_state": {"method": "r²SCAN", "program": "our DFT code", "energy_above_hull_meV_per_atom": 0, "magnetic_order": "antiferromagnetic"}, "run_times": {"this_property": ["Our DFT code, r²SCAN single point with Bader charges (10 atoms, 432 k-points, spin-polarised): 27 s on 16 vCPUs (AMD EPYC)."]}}